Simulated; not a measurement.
{"formula": "C7H6N2O3", "space_group": "P2_1/c", "property": "Bader charges", "method": {"name": "r²SCAN+rVV10, with Bader's analysis of the density", "program": "our DFT code", "known_error": "In our tests on over 100 crystals, our DFT code's and VASP's mean charges of an element differed by 0.01 e in the median, and by about 0.3 e at most, in perchlorates, where our DFT code's match a calculation with all the electrons."}, "notes": ["Sites are numbered by element in the order of the structure's list, and are given only where an element's atoms differ by 0.05 e or more.", "A Bader charge is not an oxidation state: in a salt it's usually smaller, and in an alloy it also counts how the atoms share the space.", "Our own script averages the atoms' charges, and gives any maximum of the density on a bond between two like atoms of a non-metal or metalloid to those atoms.", "The remaining notes are on the crystal's structure and ground state.", "In a crystal of molecules, the gap in r²SCAN+rVV10 was typically 35 to 45% narrower than by G₀W₀ in our tests."], "caution": "The crystal's structure or ground state is in some doubt; see the notes after the results.", "values": {"mean_charges_e": {"C": 0.13, "H": 0.19, "O": -0.59, "N": -0.15}, "charges_of_unlike_sites_e": {"C1": 0.01, "C2": 0.01, "C3": 0.02, "C4": 0.02, "C5": 0.22, "C6": -0.01, "C7": 0.66, "H1": 0.12, "H2": 0.1, "H3": 0.13, "H4": 0.08, "H5": 0.09, "H6": 0.62, "O1": -0.49, "O2": -0.5, "O3": -0.77, "N1": 0.36, "N2": -0.67}, "mean_basin_volumes_Å3": {"C": 9.8, "H": 5.3, "O": 16.6, "N": 10.6}}, "structure": {"cell": {"a": 3.603, "b": 6.89, "c": 29.707, "beta": 110.22}, "sites": [["C", "4e", 0.0005, 0.068, 0.113], ["C", "4e", -0.0116, 0.5255, 0.6915], ["C", "4e", 0.1609, 0.2941, 0.3269], ["C", "4e", 0.1498, 0.1134, 0.9051], ["C", "4e", 0.0675, 0.1074, 0.1609], ["C", "4e", 0.2296, 0.2502, 0.3746], ["C", "4e", 0.2072, 0.1517, 0.9551], ["H", "4e", 0.0674, 0.1754, 0.0903], ["H", "4e", 0.2278, 0.1879, 0.304], ["H", "4e", 0.0472, 0.4897, 0.7287], ["H", "4e", 0.1321, 0.0355, 0.9753], ["H", "4e", 0.3473, 0.1093, 0.3884], ["H", "4e", 0.5324, 0.5506, 0.9671], ["O", "4e", 0.2588, 0.3387, 0.2208], ["O", "4e", 0.3575, 0.1009, 0.6543], ["O", "4e", 0.3579, 0.1817, 0.5229], ["N", "4e", 0.238, 0.2947, 0.18], ["N", "4e", 0.336, 0.1861, 0.4755]], "relaxed_in": "r²SCAN+rVV10", "starting_structure": "a measured one from the Crystallography Open Database"}, "ground_state": {"method": "r²SCAN+rVV10", "program": "our DFT code", "energy_above_hull_meV_per_atom": 489, "magnetic_order": "none"}, "notes_on_the_results": {"notes": ["The remaining notes are on the crystal's structure and ground state.", "The crystal's relaxation moved far from the starting structure.", "Its volume ends 9% smaller than in the measured structure from which it began. The calculation leaves out thermal and zero-point expansion."]}, "run_times": {"this_property": ["Our DFT code, r²SCAN+rVV10 single point with Bader charges (72 atoms, 56 k-points): 38 s on 16 vCPUs (Intel Xeon)."]}}